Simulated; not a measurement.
{"formula": "Li2In2Se3S", "space_group": "C2", "property": "electric field gradients and quadrupole couplings", "method": {"name": "r²SCAN+rVV10", "program": "dft", "known_error": "In our tests on 74 crystals, 83 quadrupole couplings of various elements lay typically 10% from the measured ones, and within 25% four times in five, though small ones can be far off."}, "notes": ["The gradients are for atoms at rest. Vzz is the tensor's principal value of largest size. A coupling is the size of eQVzz/h, for the isotope's tabulated quadrupole moment Q (Stone, IAEA, INDC(NDS)-0833, 2021). A site's number counts its element's sites in the structure's order.", "Spin–orbit coupling is left out, which can move the gradients at and beside In. In our tests it moved some heavy elements' by next to nothing, and Bi's in Bi₂Se₃ by over half.", "The remaining notes are on the crystal's structure and ground state.", "The gap in r²SCAN+rVV10 is typically 20 to 30% too narrow, by our tests."], "values": {"sites": {"Li": {"Vzz_1e21_V_per_m2": -0.048, "asymmetry": 0.49, "isotope": "7Li", "quadrupole_coupling_size_MHz": 0.046, "highest_NQR_line_MHz": 0.024}, "In": {"Vzz_1e21_V_per_m2": -0.56, "asymmetry": 0.67, "Vzz_axis": "at 56° to its shortest bond (to S)", "isotope": "115In", "quadrupole_coupling_size_MHz": 10.5, "highest_NQR_line_MHz": 1.68}, "Se1": {"Vzz_1e21_V_per_m2": -23.8, "asymmetry": 0.59}, "Se2": {"Vzz_1e21_V_per_m2": -23.3, "asymmetry": 0.64}, "S": {"Vzz_1e21_V_per_m2": -9.97, "asymmetry": 0.78, "isotope": "33S", "quadrupole_coupling_size_MHz": 16.7, "highest_NQR_line_MHz": 9.18}}}, "structure": {"cell": {"a": 12.918, "b": 5.915, "c": 5.842, "beta": 116.61}, "sites": [["Li", "4c", 0.1182, 0, 0.8547], ["In", "4c", 0.1244, 0.4846, 0.3784], ["Se", "2a", 0, 0.7473, 0], ["Se", "4c", 0.2502, 0.7377, 0.7648], ["S", "2b", 0, 0.2412, 0.5]], "relaxed_in": "r²SCAN+rVV10", "starting_structure": "a calculated one from the Open Quantum Materials Database"}, "ground_state": {"method": "r²SCAN+rVV10", "program": "dft", "energy_above_hull_meV_per_atom": 2, "magnetic_order": "none"}, "notes_on_the_results": {"notes": ["By Löwdin's projections, In's p orbital along the axis of Vzz holds 0.52 electrons, and the two across it 0.52 each on average. These counts move charge from anions to cations, so they compare only between sites with like neighbours, and to about 0.03 electron. In our tests an imbalance of under 0.2 electron followed the gradient poorly."]}, "run_times": {"this_property": ["r²SCAN+rVV10 single point with electric field gradients (8 atoms, 200 k-points): 42 s on 4 vCPUs (Intel Xeon).", "r²SCAN+rVV10 single point (8 atoms, 200 k-points): 53 s on 4 vCPUs (Intel Xeon).", "Together these used 6.3 vCPU-minutes."]}}